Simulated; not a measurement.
{"formula": "Cs3Hg2CdF9", "space_group": "P-3m1", "property": "relaxed structure and formation energy", "method": {"name": "r²SCAN", "program": "dft", "known_error": "On oxides and halides in our tests, it missed measured formation enthalpies by 0.07 eV per atom and volumes by 1% on average. Its competing phases and elements may have used any of our builds. Put on one zero, their energies agreed within 0.13 meV per atom in nine of ten, but about one magnetic run in fifty ended in another state."}, "notes": ["A learned potential took the relaxation's first steps, and DFT finished it. No distortion of lower symmetry was looked for, except any that an order of spins or orbitals brings, so the crystal may be unstable against one.", "The values with spin–orbit coupling rest on a further run, with no atom moved. All the others leave it out.", "The hull is built from a list of measured and predicted phases of these elements, in the same method. Most of those were relaxed by a learned potential and then loosely by DFT, which in a few left the potential's cell as it was.", "A label such as Cs1 counts that element's sites, in the structure's order.", "The formation energy is relative to bcc Cs, solid Hg, hcp Cd and F₂ molecules.", "Our list of phases has no other structure of this formula, so none was compared.", "The gap of a halide in r²SCAN is typically 25 to 35% too narrow, by our tests."], "values": {"formation_energy_eV_per_atom": -2.378, "energy_above_hull_meV_per_atom": 0, "cohesive_energy_eV_per_atom": 3.17, "band_gap_eV": 1.96, "gap_is_direct": false, "least_direct_gap_eV": 2.32, "density_g_per_cm3": 6.37, "volume_Å3_per_atom": 18.82, "magnetic_order": "none", "formation_energy_with_spin_orbit_eV_per_atom": -2.37, "band_gap_with_spin_orbit_eV": 1.86, "least_direct_gap_with_spin_orbit_eV": 2.22, "dimensions_of_bonding": 3, "is_polar": false, "nearest_neighbours_Å": {"Cd–F": 2.22, "Hg–F": 2.3, "Cs–F": 3.2}, "neighbours": {"Cs1": "12 F at 3.22 Å [CsF₁₂ cuboctahedron]", "Cs2": "12 F (3 at 3.20, 6 at 3.22 and 3 at 3.23 Å) [CsF₁₂ cuboctahedron]", "Hg": "6 F at 2.30 Å [HgF₆ octahedron]", "Cd": "6 F at 2.22 Å [CdF₆ octahedron]", "F1": "2 Hg at 2.30 Å (180° apart) and 4 Cs (2 at 3.20 and 2 at 3.22 Å)", "F2": "1 Cd at 2.22 Å, 1 Hg at 2.30 Å (Cd–F–Hg 179°) and 4 Cs (3 at 3.22 and 1 at 3.23 Å)"}, "shortest_distances_of_other_pairs_Å": {"Cs–Hg": 3.92, "Cs–Cd": 3.94}, "lowest_mixture_of_other_formulas": [{"formula": "CsHgF3", "space_group": "Pm-3m", "share_of_atoms": 0.667, "formation_energy_eV_per_atom": -2.203, "structure_is_from": "the Materials Project"}, {"formula": "CsCdF3", "space_group": "Pm-3m", "share_of_atoms": 0.333, "formation_energy_eV_per_atom": -2.729, "structure_is_from": "the Materials Project"}], "energy_above_that_mixture_meV_per_atom": 0}, "structure": {"cell": {"a": 6.432, "c": 7.88}, "sites": [["Cs", "1a", 0, 0, 0], ["Cs", "2d", "1/3", "2/3", 0.331], ["Hg", "2d", "1/3", "2/3", 0.828], ["Cd", "1b", 0, 0, 0.5], ["F", "3e", 0.5, 0, 0], ["F", "6i", 0.1634, 0.8366, 0.6624]], "relaxed_in": "r²SCAN", "before_relaxation": {"source": "a calculated one from the Alexandria database", "space_group": "P-3m1", "cell": {"a": 6.549, "c": 8.027}, "sites": [["Cs", "1a", 0, 0, 0], ["Cs", "2d", "1/3", "2/3", 0.3312], ["Hg", "2d", "1/3", "2/3", 0.8284], ["Cd", "1b", 0, 0, 0.5], ["F", "3e", 0.5, 0, 0], ["F", "6i", 0.1635, 0.8365, 0.6623]]}}, "notes_on_the_results": {"notes": ["Through its 6 F, Hg shares corners with 3 Hg (Hg–F–Hg 180°) and 3 Cd. Through its 6 F, Cd shares corners with 6 Hg. That count leaves out Cs.", "No moments survive from a start with parallel spins.", "The band gap is indirect, from A to Γ. The least direct gap lies at a point near k = (0.06, 0, 0.12). Here k is in the reciprocal axes of the conventional cell."]}, "run_times": {"relaxation_and_ground_state": ["The learned potential PET-MAD, first guess at the structure, which DFT may not use (15 atoms): 19 s on 4 vCPUs (AMD EPYC).", "r²SCAN single point, 3 runs (15 atoms): from 16 s (36 k-points, spin-polarised) to 31 s (144 k-points) on 4 vCPUs (Intel Xeon), summing to 63 s.", "r²SCAN relaxation (15 atoms, 36 k-points, 4 steps): 12 s on 4 vCPUs (Intel Xeon).", "r²SCAN single point with band energies, 2 runs (15 atoms, 36 k-points): 5 s (bands at 55 k-points) and 8 s (bands at 64 k-points) on 16 vCPUs (AMD EPYC).", "r²SCAN single point with band energies, 2 runs (15 atoms, 36 k-points, bands at 18 k-points): 23 to 24 s each on 4 vCPUs (Intel Xeon).", "r²SCAN+SOC single point with band energies (15 atoms, 18 k-points, bands at 10 k-points): 19 s on 16 vCPUs (Intel Xeon).", "Together these used 18 vCPU-minutes."]}}